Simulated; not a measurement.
{"formula": "Ti2AgZn", "space_group": "P4/mmm", "property": "plasma frequency and Fermi velocity", "method": {"name": "r²SCAN", "program": "The DFT code and BoltzTraP2 26.3.1", "known_error": "In our tests on 28 metals, its plasma frequencies missed the measured ones by 13% in the median and were mostly too high, most of all in the magnets Fe and FeSn, at 1.7 and 2.6 times the measured."}, "notes": ["BoltzTraP2 interpolated the bands from 288 irreducible k-points. The sums over the Fermi surface are at 300 K, without spin–orbit coupling. The plasma frequency is Drude's, unscreened. All electrons are taken to have one mean free path λ, which isn't calculated. Correlations that make electrons heavier are left out.", "These are the figures of the magnetic order that is given, and can change much with that order.", "The remaining notes are on the crystal's structure and ground state.", "r²SCAN can give a metal moments that are too large, or that the real one lacks, and can choose the wrong order."], "values": {"plasma_frequency_eV": 4.52, "rms_fermi_velocity_1e5_m_per_s": 4.67, "resistivity_times_mean_free_path_1e-16_ohm_m2": 11.7, "lowest_plasma_frequency_eV": 3.33, "highest_plasma_frequency_eV": 5.01, "resistivity_times_mean_free_path_along_best_axis_1e-16_ohm_m2": 9.64, "resistivity_times_mean_free_path_along_worst_axis_1e-16_ohm_m2": 20.4}, "structure": {"cell": {"a": 2.841, "c": 8.037}, "sites": [["Ti", "2g", 0, 0, 0.2631], ["Ag", "1c", 0.5, 0.5, 0], ["Zn", "1d", 0.5, 0.5, 0.5]], "relaxed_in": "r²SCAN", "starting_structure": "a calculated one from the Alexandria database"}, "ground_state": {"method": "r²SCAN", "program": "dft", "energy_above_hull_meV_per_atom": 60, "magnetic_order": "antiferromagnetic"}, "notes_on_the_results": {"notes": ["The plasma frequency is 5.01 eV in the ab plane and 3.33 along c, with a root mean square of 4.52. On their own k-mesh, these sums have 0.58 states per eV and atom at the Fermi level.", "The resistivity times λ is 9.64 × 10⁻¹⁶ Ω m² in the ab plane and 20.4 along c, with a harmonic mean of 11.7."]}, "run_times": {"this_property": ["r²SCAN single point with band energies, 3 runs (4 atoms, 3,240 k-points, spin-polarised): from 27 s (bands at 115 k-points) to 39 s (bands at 320 k-points) on 16 vCPUs (Intel Xeon), summing to 94 s.", "BoltzTraP2, band interpolation and Boltzmann transport, 2 runs (4 atoms, 8 bands): 9 s (288 irreducible k-points) and 13 s (115 irreducible k-points) on 4 vCPUs (AMD EPYC).", "Together these used 27 vCPU-minutes."]}}